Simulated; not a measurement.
{"formula": "Rb3LaF7", "space_group": "Cm", "property": "plasma frequency and Fermi velocity", "method": {"name": "r²SCAN", "program": "The DFT code and BoltzTraP2 26.3.1", "known_error": "In our tests on 28 metals, its plasma frequencies missed the measured ones by 13% in the median and were mostly too high, most of all in the magnets Fe and FeSn, at 1.7 and 2.6 times the measured."}, "notes": ["BoltzTraP2 interpolated the bands from 14440 irreducible k-points. The sums over the Fermi surface are at 300 K, without spin–orbit coupling. The plasma frequency is Drude's, unscreened. All electrons are taken to have one mean free path λ, which isn't calculated. Correlations that make electrons heavier are left out.", "These are the figures of the magnetic order that is given, and can change much with that order.", "The remaining notes are on the crystal's structure and ground state.", "r²SCAN can give a metal moments that are too large, or that the real one lacks, and can choose the wrong order."], "caution": "Some of these results are doubtful; see the notes after them.", "structure": {"cell": {"a": 9.727, "b": 9.258, "c": 7.105, "beta": 132.25}, "sites": [["Rb", "2a", 0, 0, 0], ["Rb", "4b", 0.0108, 0.2708, 0.5629], ["La", "2a", 0.5601, 0, 0.1164], ["F", "2a", 0.3738, 0, 0.212], ["F", "2a", 0.6757, 0, 0.9174], ["F", "2a", 0.8637, 0, 0.503], ["F", "4b", 0.1219, 0.2544, 0.2813], ["F", "4b", 0.3787, 0.1962, 0.8167]], "relaxed_in": "r²SCAN", "starting_structure": "a calculated one from the Alexandria database"}, "values": {"plasma_frequency_eV": 0.93, "rms_fermi_velocity_1e5_m_per_s": 1.79, "resistivity_times_mean_free_path_1e-16_ohm_m2": 107, "lowest_plasma_frequency_eV": 0.1, "highest_plasma_frequency_eV": 1.6, "resistivity_times_mean_free_path_along_best_axis_1e-16_ohm_m2": 36.2, "resistivity_times_mean_free_path_along_worst_axis_1e-16_ohm_m2": null, "spin_polarisation_of_current_percent": -100}, "ground_state": {"method": "r²SCAN", "program": "dft", "energy_above_hull_meV_per_atom": 88, "magnetic_order": "ferromagnetic", "kind_of_order_is_decided_in_this_method": false}, "notes_on_the_results": {"notes": ["The plasma frequency is 1.60 eV normal to the ab plane, 0.11 along a and 0.10 along b, with a root mean square of 0.93.", "The resistivity times λ is 36.2 × 10⁻¹⁶ Ω m² normal to the ab plane, 5800 along b and 6000 along a, with a harmonic mean of 107. A product of over 999 isn't given as a value, since it is only rough, and the k-mesh's noise can make it far too low.", "The mean plasma frequency is 0.00 eV for the majority spin and 0.93 eV for the minority spin, which add in squares. In these sums the two spins have 0.00 and 0.22 states per eV and atom. With one relaxation time, the current's spin polarisation is 100%, in favour of the minority spin.", "A plasma frequency under 0.2 eV may be mostly the k-mesh's noise.", "Its free electrons move almost only along one direction. Such a metal often opens a gap by a Peierls distortion, which needs a larger cell or less symmetry than the relaxation allows.", "The remaining notes are on the crystal's structure and ground state.", "The magnetic order is undecided, since the lowest states are too close to rank with confidence.", "The ground state's Fermi level lies about 0.2 eV below a gap of about 6.3 eV, with 1 hole between them for every 11 atoms. The crystal's carriers and moments are those of holes in its anions' p bands. A functional without exact exchange spreads such holes too far, and so can a hybrid on the same symmetric structure. A real crystal would probably trap them, on single anions or in bonds between two, and not be a magnetic metal."]}, "run_times": {"this_property": ["r²SCAN single point with band energies, 35 runs (11 atoms, 432 k-points, spin-polarised): from 18 s (bands at 93 k-points) to 3.0 min (bands at 850 k-points) on 16 vCPUs, summing to 59 min.", "BoltzTraP2, band interpolation and Boltzmann transport, 4 runs (11 atoms, 4 bands): from 3 s (93 irreducible k-points) to 15 s (1,902 irreducible k-points) on 4 vCPUs (Intel Xeon), summing to 24 s.", "BoltzTraP2, band interpolation and Boltzmann transport, 2 runs (11 atoms, 4 bands): 57 s (5,294 irreducible k-points) and 12 min (14,440 irreducible k-points) on 32 vCPUs.", "Together these used 23 vCPU-hours."]}}